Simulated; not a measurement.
{"formula": "ScPd2Sn2", "space_group": "Pmmn", "property": "plasma frequency and Fermi velocity", "method": {"name": "r²SCAN", "program": "The DFT code and BoltzTraP2 26.3.1", "known_error": "In our tests on 28 metals, its plasma frequencies missed the measured ones by 13% in the median and were mostly too high, most of all in the magnets Fe and FeSn, at 1.7 and 2.6 times the measured."}, "notes": ["BoltzTraP2 interpolated the bands from 452 irreducible k-points. The sums over the Fermi surface are at 300 K, without spin–orbit coupling. The plasma frequency is Drude's, unscreened. All electrons are taken to have one mean free path λ, which isn't calculated. Correlations that make electrons heavier are left out."], "structure": {"origin_choice": 2, "cell": {"a": 4.6, "b": 4.686, "c": 9.406}, "sites": [["Sc", "2a", 0.25, 0.25, 0.1736], ["Pd", "2b", 0.25, 0.75, 0.3307], ["Pd", "2b", 0.25, 0.75, 0.9914], ["Sn", "2a", 0.25, 0.25, 0.5023], ["Sn", "2a", 0.25, 0.25, 0.8334]], "relaxed_in": "r²SCAN", "starting_structure": "a calculated one from the Alexandria database"}, "values": {"plasma_frequency_eV": 3.85, "rms_fermi_velocity_1e5_m_per_s": 5.98, "resistivity_times_mean_free_path_1e-16_ohm_m2": 21.2, "lowest_plasma_frequency_eV": 2.24, "highest_plasma_frequency_eV": 4.69, "resistivity_times_mean_free_path_along_best_axis_1e-16_ohm_m2": 15.3, "resistivity_times_mean_free_path_along_worst_axis_1e-16_ohm_m2": 51.3}, "ground_state": {"method": "r²SCAN", "program": "dft", "energy_above_hull_meV_per_atom": 12, "magnetic_order": "none"}, "notes_on_the_results": {"notes": ["The plasma frequency is 4.69 eV along a, 4.17 along b and 2.24 along c, with a root mean square of 3.85. On their own k-mesh, these sums have 0.32 states per eV and atom at the Fermi level.", "The resistivity times λ is 15.3 × 10⁻¹⁶ Ω m² along a, 17.6 along b and 51.3 along c, with a harmonic mean of 21.2."]}, "run_times": {"this_property": ["r²SCAN single point with band energies, 5 runs (10 atoms, 216 k-points): from 10 s (bands at 80 k-points) to 25 s (bands at 320 k-points) on 16 vCPUs (AMD EPYC), summing to 85 s.", "BoltzTraP2, band interpolation and Boltzmann transport, 3 runs (10 atoms, 6 bands): from 6 s (452 irreducible k-points) to 7 s (183 irreducible k-points) on 4 vCPUs (AMD EPYC), summing to 20 s.", "Together these used 24 vCPU-minutes."]}}